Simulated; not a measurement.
{"formula": "AuIn5Te8", "space_group": "C2", "property": "electronic permittivity and Born charges", "method": {"name": "HSE06 perturbation theory, with the ions held, on the structure from r²SCAN+rVV10", "program": "dft", "known_error": "In our tests of HSE06 on 19 crystals without moments, the electronic permittivity was typically 2% from the measured one, and at worst 35% too low."}, "notes": ["The structure's stability wasn't tested in HSE06.", "The remaining notes are on the crystal's structure and ground state.", "The ground state's two gaps alone don't show whether spin–orbit coupling has inverted the bands.", "Without spin–orbit coupling, a narrow gap in r²SCAN+rVV10 of a compound of Sb, Te, Hg or Tl can be too wide as well as too narrow.", "With spin–orbit coupling a gap in r²SCAN+rVV10 is usually too narrow, unless the bands are inverted, so it needn't be nearer the real one than the gap without."], "caution": "Some of these results are doubtful; see the notes after them.", "values": {"electronic_permittivity": null, "refractive_index": null, "principal_refractive_indices": null, "birefringence": null, "reflectance_below_the_gap": null, "electronic_polarisability_Å3_per_formula_unit": null, "electronic_permittivity_tensor": null, "born_charges_e": null}, "structure": {"cell": {"a": 8.832, "b": 12.441, "c": 8.834, "beta": 90.15}, "sites": [["Au", "2a", 0, 0, 0], ["In", "2a", 0, 0.485, 0], ["In", "2b", 0, 0.0086, 0.5], ["In", "2b", 0, 0.4952, 0.5], ["In", "4c", 0.2367, 0.2466, 0.2431], ["Te", "4c", 0.0194, 0.6331, 0.2474], ["Te", "4c", 0.034, 0.1334, 0.7575], ["Te", "4c", 0.2396, 0.8619, 0.0261], ["Te", "4c", 0.2453, 0.8603, 0.4751]], "relaxed_in": "r²SCAN+rVV10", "starting_structure": "a guess, made by putting other elements into another crystal's structure, and relaxing or resizing it with learned potentials"}, "ground_state": {"method": "r²SCAN+rVV10", "program": "dft", "energy_above_hull_meV_per_atom": 0, "magnetic_order": "none"}, "notes_on_the_results": {"notes": ["The numbers that follow are only as calculated, and are too unsure to count as results. The response to a field didn't converge with the k-points of our usual mesh, and no finer one was run.", "Electronic permittivity ε∞, with the ions held: 8.50 along b, and from 8.57 to 8.67 in the plane of a and c, with a mean of 8.58. Well below the gap and above the vibrations, the mean gives a refractive index of 2.929, and the birefringence is 0.030.", "Born charges in e, as means over directions, with their range over an element's sites: Au +1.35, In +2.76 to +2.82, Te −2.02 to −1.81.", "Where the gap without exact exchange is narrow or closed, as it is here, HSE06's electronic permittivity can be far off.", "Spin–orbit coupling may invert the bands, and these values, which leave it out, could then be far off."]}, "run_times": {"this_property": ["HSE06 single point (14 atoms, 16 k-points): 65 s on 16 vCPUs (Intel Xeon).", "HSE06 DFPT permittivity and Born charges with their ground state (14 atoms, 16 k-points): 29 min on 32 vCPUs (Intel Xeon).", "Together these used 16 vCPU-hours."]}}